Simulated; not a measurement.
{"formula": "Tl4PoSe4", "space_group": "C2/m", "property": "effective masses", "method": {"name": "r²SCAN+rVV10 without spin–orbit coupling or phonons, as the bare bands' conductivity masses, averaged over each edge's carriers at 300 K", "program": "The DFT code and BoltzTraP2 26.3.1", "known_error": "In our tests on two lead chalcogenides, of whose gaps spin–orbit coupling takes much, masses without it were about four times the measured ones or more."}, "notes": ["A carrier's mass is the harmonic mean over directions.", "The distance to the next band is the least at one k-point, among the states within 0.1 eV of the edge.", "Coordinates of k are in the reciprocal axes of the conventional cell.", "The remaining notes are on the crystal's structure and ground state.", "Nearly all the compounds of Po from which the hull is built are copies of like elements' compounds, so a missing competing phase is likelier than usual.", "Without spin–orbit coupling, the gap in r²SCAN+rVV10 of a compound of Pb, Bi or Po can be far wider than the real one, as it is in PbTe and Bi₂Te₃.", "With spin–orbit coupling a gap in r²SCAN+rVV10 is usually too narrow, so it needn't be nearer the real one than the gap without."], "caution": "Some of these results are doubtful; see the notes after them.", "values": {"electron_mass_mₑ": 0.2, "electron_masses_by_direction_mₑ": {"along b": 0.11, "along a": 0.17, "normal to the ab plane": 8.2}, "electron_density_of_states_mass_mₑ": 0.54, "effective_density_of_conduction_states_at_300_K_per_cm3": 9.9e+18, "conduction_bottom_at": "near k = (1.01, 0, −0.26)", "distance_to_the_next_conduction_band_eV": 0.71, "hole_mass_mₑ": 0.36, "hole_masses_by_direction_mₑ": {"at 2° from [10−1]": 0.29, "along b": 0.31, "at 15° from [101]": 0.58}, "hole_density_of_states_mass_mₑ": 0.35, "effective_density_of_valence_states_at_300_K_per_cm3": 5.1e+18, "valence_top_at": "zone-boundary point k = (0, 0, 0.5)", "distance_to_the_next_valence_band_eV": 0.44}, "structure": {"cell": {"a": 13.815, "b": 4.216, "c": 10.718, "beta": 121.21}, "sites": [["Tl", "4i", 0.178, 0, 0.7488], ["Tl", "4i", 0.4212, 0, 0.6022], ["Po", "2a", 0, 0, 0], ["Se", "4i", 0.1788, 0, 0.2989], ["Se", "4i", 0.3845, 0, 0.0571]], "relaxed_in": "r²SCAN+rVV10", "starting_structure": "a guess, made by putting other elements into another crystal's structure, with its cell estimated from like compounds, by learned potentials and a fit to DFT's volumes"}, "ground_state": {"method": "r²SCAN+rVV10", "program": "dft", "energy_above_hull_meV_per_atom": 0, "magnetic_order": "none"}, "notes_on_the_results": {"notes": ["Spin–orbit coupling, which is left out, takes much of HSE06's gap, so the real masses may be far from these, and even several times lighter.", "With spin–orbit coupling HSE06 leaves little or no gap, so the real crystal may be a semimetal without these band edges.", "The remaining notes are on the crystal's structure and ground state.", "Spin–orbit coupling takes the ground state's density of states at the Fermi level from 0.00 to 0.04 per eV per atom."]}, "run_times": {"this_property": ["r²SCAN+rVV10 single point with band energies, 6 runs (9 atoms, 108 k-points): from 16 s (bands at 58 k-points) to 43 s (bands at 320 k-points) on 16 vCPUs (Intel Xeon), summing to 3.3 min.", "r²SCAN+rVV10 single point with band energies (9 atoms, 108 k-points, bands at 1 k-point): 49 s on 4 vCPUs (Intel Xeon).", "BoltzTraP2, band interpolation and Boltzmann transport (9 atoms, 3 bands, 611 irreducible k-points): 34 s on 4 vCPUs (AMD EPYC).", "Together these used 59 vCPU-minutes."]}}